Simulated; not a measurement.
{"formula": "CuBe2GaTe4", "space_group": "I-42m", "property": "relaxed structure and formation energy", "method": {"name": "r²SCAN+rVV10", "program": "dft", "known_error": "On compounds with a large volume per atom in our tests, it missed measured formation enthalpies by 0.06 eV per atom and volumes by 1.7% on average. Its competing phases and elements may have used any of our builds. Put on one zero, their energies agreed within 0.13 meV per atom in nine of ten, but about one magnetic run in fifty ended in another state."}, "notes": ["A learned potential took the relaxation's first steps, and DFT finished it. No distortion of lower symmetry was looked for, except any that an order of spins or orbitals brings, so the crystal may be unstable against one.", "The values with spin–orbit coupling rest on a further run, with no atom moved. All the others leave it out.", "The hull is built from a list of measured and predicted phases of these elements, in the same method. Most of those were relaxed by a learned potential and then loosely by DFT, which in a few left the potential's cell as it was.", "In our tests the cohesive energies of 22 transition metals missed by 0.4 eV per atom on average, and a compound carries its elements' errors in proportion.", "The formation energy is relative to fcc Cu, hcp Be, α-Ga and trigonal Te.", "Our list of phases has no other structure of this formula, so none was compared.", "r²SCAN+rVV10 puts Cu's and Ag's filled d levels too high, so such a compound's gap is typically 0.6 to 1.1 eV too narrow, and can close.", "With spin–orbit coupling a gap in r²SCAN+rVV10 is usually too narrow, so it needn't be nearer the real one than the gap without."], "values": {"formation_energy_eV_per_atom": -0.373, "energy_above_hull_meV_per_atom": 18, "cohesive_energy_eV_per_atom": 3.49, "band_gap_eV": 1.06, "gap_is_direct": false, "least_direct_gap_eV": 1.76, "density_g_per_cm3": 5.58, "volume_Å3_per_atom": 24.6, "magnetic_order": "none", "formation_energy_with_spin_orbit_eV_per_atom": -0.363, "band_gap_with_spin_orbit_eV": 0.85, "least_direct_gap_with_spin_orbit_eV": 1.54, "dimensions_of_bonding": 3, "is_polar": false, "nearest_neighbours_Å": {"Be–Te": 2.47, "Cu–Te": 2.54, "Ga–Te": 2.61}, "neighbours": {"Cu": "4 Te at 2.54 Å [CuTe₄ tetrahedron, angles 105 to 112°]", "Be": "4 Te at 2.47 Å [BeTe₄ tetrahedron]", "Ga": "4 Te at 2.61 Å [GaTe₄ tetrahedron]", "Te": "2 Be at 2.47 Å, 1 Cu at 2.54 Å and 1 Ga at 2.61 Å"}, "lowest_mixture_of_other_formulas": [{"formula": "BeTe", "space_group": "F-43m", "share_of_atoms": 0.5, "formation_energy_eV_per_atom": -0.461, "structure_is_from": "the Materials Project"}, {"formula": "CuGaTe2", "space_group": "I-42d", "share_of_atoms": 0.5, "formation_energy_eV_per_atom": -0.32, "structure_is_from": "the Materials Project"}], "energy_above_that_mixture_meV_per_atom": 18}, "structure": {"cell": {"a": 5.818, "c": 11.63}, "sites": [["Cu", "2a", 0, 0, 0], ["Be", "4d", 0, 0.5, 0.25], ["Ga", "2b", 0, 0, 0.5], ["Te", "8i", 0.2443, 0.2443, 0.1332]], "relaxed_in": "r²SCAN+rVV10", "before_relaxation": {"source": "a calculated one, made by putting other elements into a structure from the Materials Project or the Crystallography Open Database and relaxing it with the learned potential PET-OMat", "space_group": "I-42m", "cell": {"a": 5.875, "c": 11.737}, "sites": [["Cu", "2a", 0, 0, 0], ["Be", "4d", 0, 0.5, 0.25], ["Ga", "2b", 0, 0, 0.5], ["Te", "8i", 0.2435, 0.2435, 0.1345]]}}, "notes_on_the_results": {"notes": ["Through its 4 Te, Cu shares corners with 8 Be and 4 Ga. Through its 4 Te, Be shares corners with 4 Cu, 4 Be (Be–Te–Be 113°) and 4 Ga. Through its 4 Te, Ga shares corners with 4 Cu and 8 Be.", "No moments survive from a start with parallel spins.", "The band gap is indirect, from Γ to the zone-boundary point k = (0, 0, 1). The least direct gap lies at Γ. Here k is in the reciprocal axes of the conventional cell."]}, "run_times": {"relaxation_and_ground_state": ["r²SCAN+rVV10 single point, 3 runs (8 atoms): from 11 s (75 k-points, spin-polarised) to 31 s (200 k-points) on 4 vCPUs, summing to 60 s.", "r²SCAN+rVV10 relaxation (8 atoms, 75 k-points, 4 steps): 30 s on 4 vCPUs (Intel Xeon).", "r²SCAN+rVV10 single point with band energies, 2 runs (8 atoms, 75 k-points): 10 s (bands at 16 k-points) and 18 s (bands at 49 k-points) on 4 vCPUs (AMD EPYC).", "r²SCAN+rVV10+SOC single point with band energies (8 atoms, 32 k-points, bands at 9 k-points): 60 s on 4 vCPUs (Intel Xeon).", "r²SCAN+rVV10+SOC single point with band energies (8 atoms, 32 k-points, with a search for the band edges over many further k-points): 15 s on 16 vCPUs (AMD EPYC).", "Together these used 16 vCPU-minutes."]}}